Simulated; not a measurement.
{"formula": "C14H14MnN10", "space_group": "P-1", "property": "band gap", "method": {"name": "HSE06, without phonons or spin–orbit coupling", "program": "dft", "known_error": "We have no test on such magnets, and in our tests on 44 magnetic insulators of 3d metals HSE06 missed the measured gap by 0.7 eV on average."}, "notes": ["Whether the gap is direct is judged in the zone of the magnetic cell, which is twice as large as the crystal's primitive cell and folds its bands.", "The remaining notes are on the crystal's structure and ground state.", "r²SCAN makes azides too stable beside N₂. So an azide can seem stable though the real one would release energy by giving off N₂.", "r²SCAN+rVV10 can choose the wrong magnetic order, or give one to a crystal that really has none."], "structure": {"cell": {"a": 8.403, "b": 8.377, "c": 11.642, "alpha": 105.87, "beta": 103.66, "gamma": 94.04}, "sites": [["Mn", "2i", 0.1983, 0.018, 0.4879], ["C", "2i", 0.0126, 0.2161, 0.1613], ["C", "2i", 0.0385, 0.1253, 0.2471], ["C", "2i", 0.1223, 0.3628, 0.188], ["C", "2i", 0.1242, 0.8404, 0.9528], ["C", "2i", 0.144, 0.734, 0.0377], ["C", "2i", 0.2006, 0.6837, 0.5611], ["C", "2i", 0.2328, 0.5673, 0.6246], ["C", "2i", 0.2532, 0.4081, 0.2937], ["C", "2i", 0.2704, 0.3082, 0.3716], ["C", "2i", 0.3487, 0.6158, 0.739], ["C", "2i", 0.3834, 0.8911, 0.7181], ["C", "2i", 0.4227, 0.2718, 0.0117], ["C", "2i", 0.438, 0.165, 0.0965], ["C", "2i", 0.4301, 0.7802, 0.7867], ["N", "2i", 0.0432, 0.1376, 0.6027], ["N", "2i", 0.0822, 0.2433, 0.7016], ["N", "2i", 0.119, 0.3455, 0.7962], ["N", "2i", 0.1629, 0.1704, 0.3504], ["N", "2i", 0.2169, 0.9802, 0.9707], ["N", "2i", 0.2725, 0.8447, 0.608], ["N", "2i", 0.3103, 0.8522, 0.3607], ["N", "2i", 0.3422, 0.0276, 0.0787], ["N", "2i", 0.4124, 0.1956, 0.6047], ["N", "2i", 0.449, 0.8304, 0.3796], ["H", "2i", 0.0458, 0.9872, 0.769], ["H", "2i", 0.0317, 0.7213, 0.0687], ["H", "2i", 0.106, 0.4407, 0.127], ["H", "2i", 0.115, 0.6501, 0.4698], ["H", "2i", 0.1602, 0.6075, 0.9878], ["H", "2i", 0.1709, 0.4394, 0.5841], ["H", "2i", 0.2475, 0.7889, 0.1188], ["H", "2i", 0.3418, 0.5196, 0.316], ["H", "2i", 0.3299, 0.2108, 0.9252], ["H", "2i", 0.3716, 0.3381, 0.4549], ["H", "2i", 0.3858, 0.392, 0.0545], ["H", "2i", 0.376, 0.5247, 0.7886], ["H", "2i", 0.4383, 1.0216, 0.7547], ["H", "2i", 0.4579, 0.7002, 0.0058]], "relaxed_in": "r²SCAN+rVV10", "starting_structure": "a measured one from the Crystallography Open Database"}, "values": {"band_gap_eV": 2.33, "gap_type": "direct", "least_direct_gap_eV": 2.33}, "ground_state": {"method": "r²SCAN+rVV10", "program": "dft", "energy_above_hull_meV_per_atom": 278, "band_gap_eV": 1.18, "magnetic_order": "antiferromagnetic"}, "notes_on_the_results": {"notes": ["The remaining notes are on the crystal's structure and ground state.", "Its volume ends 6% smaller than in the measured structure from which it began. The calculation leaves out thermal and zero-point expansion."]}, "run_times": {"this_property": ["HSE06 single point with band energies (156 atoms, 4 k-points, bands at 2 k-points, spin-polarised): 2.2 min on 32 vCPUs (AMD EPYC)."]}}